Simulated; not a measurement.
{"formula": "FeRh2Al3", "space_group": "P4/mmm", "property": "magnetic ground state among collinear orders", "method": {"name": "r²SCAN", "program": "dft", "known_error": "On metals of V to Ni other than oxides and halides in our tests, it told rightly whether a magnet has a net moment or is an antiferromagnet in 82 of 96, made strong magnets' net moments 14% too large on average, and gave moments to 13 of 22 that have no magnetic order. Its competing phases and elements may have used any of our builds. Put on one zero, their energies agreed within 0.13 meV per atom in nine of ten, but about one magnetic run in fifty ended in another state."}, "notes": ["The moments are spins alone, and a site's is that within a sphere whose radius is about 0.4 of its atom's shortest bond.", "r²SCAN puts the magnetic metals Cr, Fe and Co too low in energy beside many of their compounds, so one that has been made can seem unstable, most of all where that element is among its competing phases.", "Plain r²SCAN's moments in the antiferromagnetic metals that we tested were about right where the measured ones are large, but 1 to 2 μB too high where those are about 2 μB or less. Plain r²SCAN also gives moments, small or large, to many metals that have no magnetic order."], "caution": "Some of these results are doubtful; see the notes after them.", "values": {"magnetic_order": "antiferromagnetic", "kind_of_order_is_decided_in_this_method": true, "net_moment_μB_per_formula_unit": 0.0, "site_moments_μB": {"Fe": [2.14, -2.14]}, "list_of_orders": [{"order": "the ground state's order (spins opposed in half of the Fe–Fe pairs at 2.94 Å and none at 9.02 Å)", "energy_meV_per_magnetic_atom": -62}, {"order": "spins opposed in half of the Fe–Fe pairs at 2.94 Å and all at 9.02 Å", "energy_meV_per_magnetic_atom": -61}, {"order": "spins opposed in all of the Fe–Fe pairs at 2.94 Å and none at 9.02 Å", "energy_meV_per_magnetic_atom": -31}, {"order": "spins opposed in none of the Fe–Fe pairs at 2.94 Å and all at 9.02 Å", "energy_meV_per_magnetic_atom": -6.9}, {"order": "parallel spins", "energy_meV_per_magnetic_atom": 0}]}, "structure": {"cell": {"a": 2.936, "c": 9.024}, "sites": [["Fe", "1a", 0, 0, 0], ["Rh", "2g", 0, 0, 0.3324], ["Al", "1d", 0.5, 0.5, 0.5], ["Al", "2h", 0.5, 0.5, 0.1629]], "relaxed_in": "r²SCAN", "starting_structure": "a calculated one from the Alexandria database"}, "ground_state": {"method": "r²SCAN", "program": "dft", "energy_above_hull_meV_per_atom": 22}, "notes_on_the_results": {"notes": ["By their coarse meshes of k-points, the list's energies can be several meV off.", "Spins are opposed in half of the Fe–Fe pairs at 2.94 Å and in all at 4.15 Å. The spins form alternating (100) layers, 2.9 Å apart.", "This is the lowest state found from 19 collinear starts. The list's distances and energies, per Fe, are from rougher runs with fewer k-points, on one structure close to the final one. With the two compared states relaxed and with the full k-points, this state lies 19.6 meV per Fe below parallel spins.", "In its magnetic order, a distortion strains the crystal by up to 0.9%, which is averaged out in the structure that is given."]}}